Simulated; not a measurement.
{"formula": "AlSiP", "space_group": "P3m1", "property": "point defect", "of": {"defect": "Se on P's site", "site": ["P", "1b", "1/3", "2/3", 0.0863]}, "method": {"name": "DD-RSH-CAM supercell at one k-point, with the atoms held where r²SCAN left them after a search in PBEsol, and corrected for its size", "program": "VASP 6.6.1, with our DFT code for the band gap and the permittivities, and pydefect 0.10.1 for the correction", "known_error": "Seventeen donors' levels were 0.19 eV from measured ones on average, but the six deeper than 0.1 eV were 0.4 off and the worst 1.7."}, "notes": ["Charges from +1 to −1 were calculated, in a supercell of 54 atoms whose images lie 11.6 Å apart. There, at one mean-value k-point, away from Γ, VASP relaxed eleven defect structures with PBEsol, and then, with r²SCAN, the best at each charge that the defect held. A relaxation stops, often at its first step in the second functional, once it is predicted to gain under 4 meV more in the first or 8 meV in the second, and that gain is counted. One that runs out of steps may have up to 50 meV left. The size correction (after Kumagai and Oba) uses a static permittivity of 10.3 to 10.5 by axis. Of two sites it is on the one that is lowest at a charge of +1, by 0.37 eV in PBEsol. Its other charges were started only there, and on another site its levels may differ.", "Only the nearest neighbours are listed, so longer bonds may be left out.", "A shallow level's depth isn't the hybrid's own, since the model takes its mass and permittivity from the study in r²SCAN.", "The remaining notes are on the crystal's structure and ground state.", "The gap in r²SCAN is typically 20 to 30% too narrow, by our tests."], "caution": "Some of these results are doubtful; see the notes after them.", "values": {"host_band_gap_eV": 1.73, "stable_charges": [1, 0], "transition_levels": [{"charges": "+1/0", "above_valence_band_eV": 1.68, "below_conduction_band_eV": 0.04, "kind": "shallow donor"}]}, "structure": {"cell": {"a": 3.865, "c": 9.527}, "sites": [["Al", "1a", 0, 0, 0], ["Al", "1b", "1/3", "2/3", 0.3331], ["Si", "1a", 0, 0, 0.7401], ["Si", "1c", "2/3", "1/3", 0.6586], ["P", "1b", "1/3", "2/3", 0.0863], ["P", "1c", "2/3", "1/3", 0.4181]], "relaxed_in": "r²SCAN", "starting_structure": "a calculated one from the Alexandria database"}, "ground_state": {"method": "r²SCAN", "program": "our DFT code", "energy_above_hull_meV_per_atom": 58, "magnetic_order": "none"}, "notes_on_the_results": {"notes": ["VASP then ran DD-RSH-CAM on two of the defect's structures and on the perfect cell, with the atoms held. Those are the states that were stable in r²SCAN or might become so, and the hybrid hasn't tested any other charge. The valence-band top is the perfect cell's highest level, moved by r²SCAN's step from its k-point to the true top, and the gap of 1.7 eV is DD-RSH-CAM's by our DFT code. DD-RSH-CAM's share of exact exchange falls from 100% at short range to 11% at long range, which is the inverse of the crystal's electronic permittivity, and is half way between at 0.4 Å.", "As the Fermi level rises through the gap, the defect's charge goes from +1 to 0. (+1/0) is shallow: no deeper state of its electron was found, and a hydrogen-like model with a calculated band mass of 0.36 free-electron masses binds it by roughly 0.045 eV. No negative state was found to be stable in the gap.", "Counting from the valence-band top, the study from r²SCAN's energies, in HSE06's gap of 1.7 eV, has (+1/0) shallow, about 0.045 eV from the conduction-band bottom by a hydrogen-like model.", "At a charge of +1, it has 4 Al at 2.48 to 2.53 Å, where P had 4 Al at 2.35 to 2.38 Å.", "In DD-RSH-CAM some of the charge is in a band at a charge of 0, so that state is left out.", "At a charge of −1 the extra electrons spread widely from each of the search's usual starting structures that settled in PBEsol, whose conduction band lies too low. So four distorted starting structures were relaxed again at a k-point where that band lies 0.31 eV higher. None gave a settled structure with those electrons localised in the gap. A DX centre isn't ruled out.", "These further numbers aren't settled. A state at a charge of 0 isn't counted, since some of the charge is in a band. If it is counted, then by DD-RSH-CAM's own states, at +1 and 0, (+1/0) lies 0.03 eV below the conduction-band bottom. The energy of so spread an electron depends on the cell. At its one k-point, the perfect crystal's lowest empty level lies 0.39 eV above the conduction-band bottom, and the electron gains up to 0.20 eV by exchange with itself."]}, "run_times": {"this_property": ["Our DFT code, r²SCAN DFPT permittivity and Born charges with their ground state (6 atoms, 144 k-points, 576-point k-mesh for the density and further k-points of its own for the field's response): 49 s on 4 vCPUs (AMD EPYC).", "Our DFT code, RPA@r²SCAN dielectric matrix at one q-point with its ground state (6 atoms, 4 k-points, 1,106 empty bands, 150 eV screening cutoff): 8 s on 16 vCPUs (AMD EPYC).", "Our DFT code, DD-RSH-CAM single point (6 atoms, 144 k-points): 22 s on 16 vCPUs (AMD EPYC).", "Our DFT code, DD-RSH-CAM's screened stand-in single point with band energies (6 atoms, 144 k-points, bands at 1 k-point): 27 s on 16 vCPUs (AMD EPYC).", "Our DFT code, r²SCAN single point (6 atoms, 72 k-points): 5 s on 4 vCPUs (AMD EPYC).", "Our DFT code, HSE06 single point with band energies (6 atoms, 144 k-points, bands at 1 k-point): 23 s on 16 vCPUs (AMD EPYC).", "Our DFT code, r²SCAN single point with band energies (6 atoms, 144 k-points, bands at 4 k-points): 4 s on 4 vCPUs (AMD EPYC).", "Our DFT code, r²SCAN DFPT Γ-point phonons, permittivity and Born charges with their ground state (6 atoms, 144 k-points, 576-point k-mesh for the density and further k-points of its own for the field's response): 17 s on 16 vCPUs (AMD EPYC).", "pydefect, finite-size charge corrections, 11 runs: 2 to 3 s each on 4 vCPUs (AMD EPYC), summing to 24 s.", "Its runs, timed or not, include those on the perfect crystal, and the semilocal search for the defect's structures."]}}